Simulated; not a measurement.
{"formula": "Y2Co3Ga4", "space_group": "Fmmm", "property": "Bader charges", "method": {"name": "r²SCAN, with Bader's analysis of the density", "program": "our DFT code", "known_error": "In our tests on over 100 crystals, our DFT code's and VASP's mean charges of an element differed by 0.01 e in the median, and by about 0.3 e at most, in perchlorates, where our DFT code's match a calculation with all the electrons."}, "notes": ["Sites are numbered by element in the order of the structure's list, and are given only where an element's atoms differ by 0.05 e or more.", "A Bader charge is not an oxidation state: in a salt it's usually smaller, and in an alloy it also counts how the atoms share the space.", "Our own script averages the atoms' charges, and gives any maximum of the density on a bond between two like atoms of a non-metal or metalloid to those atoms.", "Electrons between the atoms, as in an electride, count as an atom's unless the density has a maximum there.", "The remaining notes are on the crystal's structure and ground state.", "r²SCAN puts the magnetic metals Cr, Fe and Co too low in energy beside many of their compounds, so one that has been made can seem unstable, most of all where that element is among its competing phases.", "r²SCAN can give a metal moments that are too large, or that the real one lacks, and can choose the wrong order."], "caution": "The crystal's structure or ground state is in some doubt; see the notes after the results.", "values": {"mean_charges_e": {"Y": 1.59, "Co": -0.51, "Ga": -0.41}, "charges_of_unlike_sites_e": {"Co1": -0.47, "Co2": -0.54}, "mean_basin_volumes_Å3": {"Y": 15.5, "Co": 15.1, "Ga": 18.5}}, "structure": {"cell": {"a": 5.038, "b": 9.578, "c": 12.462}, "sites": [["Y", "8i", 0, 0, 0.3685], ["Co", "4a", 0, 0, 0], ["Co", "8e", 0.25, 0.25, 0], ["Ga", "16m", 0, 0.1793, 0.1578]], "relaxed_in": "r²SCAN", "starting_structure": "a calculated one from the Alexandria database"}, "ground_state": {"method": "r²SCAN", "program": "our DFT code", "energy_above_hull_meV_per_atom": 156, "magnetic_order": "ferrimagnetic"}, "notes_on_the_results": {"notes": ["The remaining notes are on the crystal's structure and ground state.", "Against the structure on which the magnetic orders were first compared, the lowest one's relaxation strains the crystal by up to 3.5%."]}, "run_times": {"this_property": ["Our DFT code, r²SCAN single point with Bader charges (9 atoms, 675 k-points, spin-polarised): 47 s on 16 vCPUs (AMD EPYC)."]}}